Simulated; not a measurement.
{"material": "amorphous SiO₂/largely crystalline HfO₂ with an oxide layer of 50% Ba and 50% Ca", "family": "dipole layers between amorphous silica and largely crystalline hafnia", "design": {"dopant": "Ca", "codopant": "Ba", "share": 50}, "added_cations_1e14_per_cm2": {"Ba": 3.63, "Ca": 3.63}, "method": "Learned potentials made this structure. NEP89 quenched the two films, and PET-MAD relaxed them, and then, with every mass set to 25 u, melted the middle of the stack at 5000 K, held it at 3200 K for 4.5 ps, cooled it to 1400 K in 9 ps and then to 100 K, and relaxed it. r²SCAN at 500 eV (PAW, Γ point, dipole correction) then relaxed it for up to 12 steps, towards 0.12 eV/Å. Atoms tagged 0 stayed where the potentials put them, and those tagged 2 moved as one body. The undoped stacks' and crystalline oxides' values were calculated beforehand in the DFT code, with the same PAW files. A threshold shift is the vacuum step of a blank, which is the same stack with a layer of HfO₂, less this stack's.", "check_against_measurements": "This method missed its check: for six elements, differences between mean shifts were 0.32 V off, where 0.25 was allowed and predicting no change gives 0.44. That supports a large change's direction, and not its size. The other quantities are unchecked. No measured shift was compared for Ba. No measured shift was compared for Ca.", "limits": "There is no silicon channel, gate metal or fixed charge, and the layer was put at the interface by hand. The potentials have no explicit long-range electrostatics. PET-MAD's energies favour large dipoles more than r²SCAN's do, so it probably exaggerates differences between layers. The slab's free faces can set its gap. The melt's height is fixed by an assumed volume for each oxide, which the added thickness mostly repeats.", "note": "This is one small glass. Its step scatters from glass to glass by 0.6 to 1.2 V, depending on the layer, so only the mean of many is a prediction. A state's shares are as the DFT code divides it among the atoms, and another division would give other shares.", "zero_of_the_shifts": "The blank only adds HfO₂ to HfO₂, which should shift nothing, yet its vacuum step lies 0.26 ± 0.05 V from that of the stack with no layer, for an unknown cause. So the zero of these shifts is unsure by about that much, and those from the blank were mostly more negative than the measured ones.", "threshold_shift_of_all_cells_V": {"mean": -1.093, "standard_error": 0.077, "cells": 128, "mean_from_the_stack_with_no_layer": -0.828}, "r2SCAN": {"vacuum_step_hafnia_less_silica_eV": 1.99, "slab_gap_eV": 2.155, "highest_filled_state_shares": {"Si": 0.0, "O": 0.93, "Hf": 0.03, "Ba": 0.01, "Ca": 0.03}, "lowest_empty_state_shares": {"Si": 0.23, "O": 0.67, "Hf": 0.0, "Ba": 0.0, "Ca": 0.1}, "threshold_shift_V": -4.012, "largest_force_left_eV_per_angstrom": 0.044, "dopants": {"Ba": {"effective_coordination_number": 5.71, "oxygen_bond_angstrom": 2.695, "share_of_its_oxygens_on_Si": 0.58, "share_of_its_oxygens_on_Hf": 0.47}, "Ca": {"effective_coordination_number": 3.28, "oxygen_bond_angstrom": 2.249, "share_of_its_oxygens_on_Si": 0.58, "share_of_its_oxygens_on_Hf": 0.42}}, "Si_O_Si_bridges": 42, "oxygens_on_one_Si": 12, "O_O_bonds": 0}, "structure_from_the_learned_potentials": {"cell_angstrom": [10.5, 10.5, 29.0], "elements": "Si O O Si O O Si O O O O O O O O O O O Si Si O Si O O O O Si Si O O Si O O Si Si O Si O Si Si O O O O Si Si O O O O O O O Si Si O O O Si Si Si O O Si O O O Si O O O Si O Hf Hf O Hf O O O Hf O O Hf O O O O O O Hf Hf Hf O O O O Hf O Hf Hf O O Hf Hf O O Hf O Hf Hf O Hf O Hf O Hf O O O O O Hf O O Hf O O O Hf O O O O O O O O O O O Hf O Hf O Ba Ba Ca Ca O O Ca O O Ca Ba Ba O O O", "tags": "1101100101110010011011110110010001000101000001111001001000110110100010101112221221122122211212112222111212211222211211112211221211212112212211121111111111111111", "positions_angstrom": [[2.941, 8.319, 10.409], [3.314, 6.887, 9.668], [6.627, 9.704, 5.413], [9.364, 1.412, 11.759], [5.43, 6.759, 12.279], [6.718, 4.893, 7.607], [4.509, 2.993, 8.32], [5.853, 3.028, 9.239], [7.6, 8.615, 7.705], [10.437, 0.931, 12.826], [3.074, 5.587, 12.775], [6.718, 10.242, 9.754], [5.556, 5.339, 5.27], [1.045, 4.351, 5.931], [3.846, 9.566, 9.794], [8.348, 3.036, 8.27], [1.243, 9.675, 5.544], [7.828, 4.614, 10.129], [9.063, 4.338, 11.241], [0.204, 8.68, 6.321], [2.656, 2.237, 14.208], [6.435, 0.22, 11.339], [5.309, 2.612, 14.603], [9.163, 9.273, 9.855], [4.457, 6.346, 7.39], [7.957, 0.628, 11.857], [3.874, 6.96, 12.96], [7.862, 9.688, 6.49], [9.864, 2.401, 6.234], [10.414, 4.112, 10.326], [4.021, 10.445, 8.43], [7.293, 3.114, 5.822], [2.915, 6.08, 5.297], [0.725, 2.694, 9.942], [3.371, 5.82, 8.452], [4.822, 3.277, 6.741], [7.117, 3.914, 8.851], [1.369, 8.754, 10.276], [1.555, 5.878, 6.186], [6.62, 7.822, 11.933], [3.652, 4.265, 8.87], [3.831, 10.454, 5.309], [1.917, 5.953, 7.768], [3.85, 1.557, 8.519], [6.113, 4.17, 6.268], [3.896, 2.321, 15.326], [7.08, 7.717, 10.338], [9.972, 6.923, 14.377], [5.307, 1.294, 11.521], [1.891, 1.73, 6.162], [5.171, 9.845, 7.448], [2.044, 2.419, 10.741], [8.015, 0.734, 6.979], [0.844, 2.901, 6.667], [8.749, 6.278, 13.563], [9.223, 9.119, 5.812], [2.683, 10.059, 7.594], [0.941, 3.118, 8.28], [10.494, 8.418, 9.439], [7.632, 8.942, 9.379], [2.395, 0.167, 6.108], [3.251, 8.199, 11.986], [6.111, 9.337, 12.169], [8.362, 2.306, 6.8], [10.12, 6.891, 9.469], [4.749, 7.971, 5.391], [0.517, 7.113, 5.929], [4.431, 6.442, 5.775], [9.278, 5.601, 12.152], [0.293, 8.938, 7.928], [10.066, 1.571, 10.247], [5.069, 9.499, 5.849], [5.086, 9.052, 18.019], [6.522, 2.152, 19.479], [9.22, 0.534, 18.11], [3.667, 9.161, 21.911], [4.784, 7.413, 22.199], [6.149, 0.41, 23.672], [2.36, 3.975, 19.783], [3.666, 5.666, 21.911], [4.782, 0.412, 22.197], [10.407, 5.793, 18.01], [7.93, 2.252, 17.856], [7.448, 9.155, 23.3], [3.667, 2.164, 21.909], [10.275, 7.393, 20.069], [8.917, 5.659, 21.911], [6.194, 2.156, 21.713], [8.592, 0.406, 23.722], [9.565, 0.546, 16.124], [9.031, 7.31, 18.238], [2.199, 9.16, 23.304], [1.177, 5.689, 19.588], [3.343, 3.914, 23.723], [10.169, 9.132, 18.118], [5.07, 3.959, 20.013], [8.592, 3.904, 23.721], [4.782, 3.914, 22.197], [8.597, 7.408, 23.728], [7.444, 2.155, 23.298], [3.762, 0.426, 18.181], [8.165, 8.118, 16.656], [10.483, 2.096, 18.182], [2.196, 2.162, 23.299], [3.701, 7.446, 18.517], [0.9, 3.912, 23.673], [8.919, 9.155, 21.911], [1.12, 9.174, 19.581], [7.852, 5.541, 17.911], [10.036, 7.407, 22.203], [10.032, 3.907, 22.198], [0.948, 9.151, 21.72], [7.447, 5.656, 23.3], [10.293, 0.396, 20.053], [6.272, 9.156, 19.624], [3.348, 7.414, 23.73], [1.29, 2.153, 19.677], [7.502, 7.503, 19.558], [5.053, 0.384, 20.012], [7.538, 0.184, 19.264], [6.195, 9.154, 21.716], [6.155, 7.408, 23.673], [3.775, 3.92, 18.28], [2.545, 9.094, 17.99], [6.15, 3.91, 23.671], [2.196, 5.662, 23.303], [2.302, 7.432, 19.94], [0.944, 2.156, 21.715], [7.596, 3.865, 19.766], [9.211, 3.942, 18.133], [6.195, 5.657, 21.715], [2.338, 0.364, 19.766], [0.945, 5.656, 21.717], [10.326, 3.967, 19.977], [2.558, 2.163, 18.085], [3.343, 0.413, 23.722], [8.916, 2.155, 21.907], [2.587, 5.788, 17.953], [0.905, 7.407, 23.678], [0.901, 0.412, 23.673], [9.936, 3.715, 16.254], [6.485, 5.561, 19.546], [4.996, 7.411, 20.099], [10.033, 0.406, 22.198], [5.102, 2.214, 18.123], [4.644, 3.631, 12.292], [7.884, 2.67, 15.007], [10.017, 5.207, 8.4], [2.156, 0.956, 12.451], [7.768, 5.245, 14.292], [3.966, 7.312, 14.515], [0.94, 2.022, 16.105], [5.095, 5.736, 18.053], [3.502, 3.689, 16.217], [9.4, 9.03, 15.127], [1.703, 5.611, 15.227], [6.195, 6.661, 15.779], [8.818, 2.985, 12.084], [7.828, 7.589, 13.022], [3.743, 0.918, 16.187]]}, "structure_after_r2SCAN": {"cell_angstrom": [10.5, 10.5, 29.0], "elements": "Si O O Si O O Si O O O O O O O O O O O Si Si O Si O O O O Si Si O O Si O O Si Si O Si O Si Si O O O O Si Si O O O O O O O Si Si O O O Si Si Si O O Si O O O Si O O O Si O Hf Hf O Hf O O O Hf O O Hf O O O O O O Hf Hf Hf O O O O Hf O Hf Hf O O Hf Hf O O Hf O Hf Hf O Hf O Hf O Hf O O O O O Hf O O Hf O O O Hf O O O O O O O O O O O Hf O Hf O Ba Ba Ca Ca O O Ca O O Ca Ba Ba O O O", "tags": "1101100101110010011011110110010001000101000001111001001000110110100010101112221221122122211212112222111212211222211211112211221211212112212211121111111111111111", "positions_angstrom": [[2.889, 8.328, 10.371], [3.305, 6.886, 9.666], [6.627, 9.704, 5.413], [9.337, 1.367, 11.668], [5.311, 6.904, 12.258], [6.718, 4.893, 7.607], [4.509, 2.993, 8.32], [5.855, 3.032, 9.216], [7.6, 8.615, 7.705], [10.389, 0.65, 12.612], [2.907, 5.794, 12.597], [6.705, 10.298, 9.647], [5.556, 5.339, 5.27], [1.045, 4.351, 5.931], [3.812, 9.549, 9.756], [8.348, 3.036, 8.27], [1.243, 9.675, 5.544], [7.872, 4.584, 10.119], [9.126, 4.339, 11.244], [0.204, 8.68, 6.321], [2.546, 2.297, 13.738], [6.34, 0.31, 11.21], [5.158, 2.75, 14.098], [9.11, 9.239, 9.855], [4.457, 6.346, 7.39], [7.84, 0.768, 11.741], [3.74, 7.108, 12.913], [7.862, 9.688, 6.49], [9.864, 2.401, 6.234], [10.468, 4.105, 10.306], [4.021, 10.445, 8.43], [7.293, 3.114, 5.822], [2.915, 6.08, 5.297], [0.697, 2.653, 9.916], [3.371, 5.82, 8.452], [4.822, 3.277, 6.741], [7.117, 3.914, 8.851], [1.314, 8.723, 10.231], [1.555, 5.878, 6.186], [6.505, 7.909, 11.822], [3.652, 4.265, 8.87], [3.831, 10.454, 5.309], [1.917, 5.953, 7.768], [3.85, 1.557, 8.519], [6.113, 4.17, 6.268], [3.779, 2.453, 14.872], [6.912, 7.744, 10.217], [9.918, 7.191, 14.127], [5.154, 1.32, 11.274], [1.891, 1.73, 6.162], [5.171, 9.845, 7.448], [2.018, 2.286, 10.662], [8.015, 0.734, 6.979], [0.844, 2.901, 6.667], [8.727, 6.437, 13.383], [9.223, 9.119, 5.812], [2.683, 10.059, 7.594], [0.941, 3.118, 8.28], [10.436, 8.393, 9.419], [7.577, 8.958, 9.349], [2.395, 0.167, 6.108], [3.169, 8.38, 11.948], [6.036, 9.436, 12.047], [8.362, 2.306, 6.8], [10.054, 6.873, 9.368], [4.749, 7.971, 5.391], [0.517, 7.113, 5.929], [4.431, 6.442, 5.775], [9.347, 5.661, 12.052], [0.293, 8.938, 7.928], [9.988, 1.577, 10.134], [5.069, 9.499, 5.849], [5.086, 9.274, 17.462], [6.482, 2.426, 18.937], [9.19, 0.784, 17.608], [3.634, 9.425, 21.354], [4.752, 7.676, 21.643], [6.117, 0.674, 23.115], [2.334, 4.218, 19.247], [3.633, 5.93, 21.355], [4.75, 0.675, 21.64], [10.413, 6.073, 17.447], [7.919, 2.528, 17.352], [7.415, 9.419, 22.744], [3.634, 2.428, 21.353], [10.249, 7.662, 19.503], [8.885, 5.922, 21.355], [6.161, 2.42, 21.157], [8.56, 0.669, 23.166], [9.468, 0.848, 15.609], [9.027, 7.599, 17.706], [2.167, 9.424, 22.748], [1.165, 5.941, 19.057], [3.31, 4.177, 23.167], [10.192, 9.409, 17.552], [5.055, 4.19, 19.453], [8.559, 4.168, 23.165], [4.749, 4.178, 21.641], [8.564, 7.671, 23.172], [7.412, 2.419, 22.741], [3.732, 0.634, 17.699], [8.117, 8.516, 16.199], [10.46, 2.357, 17.641], [2.164, 2.426, 22.743], [3.684, 7.685, 17.964], [0.868, 4.176, 23.117], [8.886, 9.419, 21.354], [1.109, 9.422, 19.045], [7.852, 5.836, 17.378], [10.004, 7.671, 21.646], [10.0, 4.171, 21.642], [0.915, 9.414, 21.164], [7.415, 5.92, 22.744], [10.263, 0.654, 19.495], [6.258, 9.408, 19.078], [3.316, 7.678, 23.174], [1.268, 2.392, 19.14], [7.487, 7.774, 19.012], [5.027, 0.65, 19.443], [7.502, 0.444, 18.718], [6.163, 9.417, 21.16], [6.122, 7.671, 23.117], [3.749, 4.145, 17.757], [2.54, 9.351, 17.474], [6.118, 4.174, 23.115], [2.164, 5.926, 22.747], [2.286, 7.68, 19.384], [0.911, 2.419, 21.159], [7.577, 4.145, 19.22], [9.195, 4.222, 17.624], [6.162, 5.921, 21.159], [2.311, 0.597, 19.27], [0.912, 5.92, 21.161], [10.302, 4.244, 19.421], [2.57, 2.372, 17.596], [3.31, 0.677, 23.165], [8.884, 2.418, 21.351], [2.58, 6.004, 17.444], [0.873, 7.67, 23.122], [0.869, 0.676, 23.116], [9.916, 3.998, 15.728], [6.468, 5.829, 19.011], [4.975, 7.665, 19.536], [10.0, 0.67, 21.642], [5.119, 2.481, 17.52], [4.166, 3.675, 11.983], [7.641, 2.871, 14.757], [9.98, 5.14, 8.398], [2.2, 0.681, 12.312], [7.705, 5.438, 14.071], [3.774, 7.514, 14.44], [0.82, 2.266, 15.563], [5.081, 5.965, 17.513], [3.352, 3.834, 15.694], [9.349, 9.378, 14.603], [1.455, 5.798, 15.037], [6.182, 7.065, 15.426], [8.981, 2.975, 12.091], [7.808, 7.711, 12.761], [3.684, 1.042, 15.685]]}, "run_times": ["melt and quench of 2 cells with the learned potential PET-MAD, 64 runs (160 atoms): 1,966 to 6,242 s each on 4 vCPUs (AMD EPYC, Intel Xeon).", "r²SCAN relaxation, 128 runs (160 atoms): 118 to 1,112 s each on 16 vCPUs (AMD EPYC, Intel Xeon).", "HSE06 single point, 4 runs (160 atoms): 519 to 1,405 s each on 16 vCPUs (AMD EPYC, Intel Xeon)."]}